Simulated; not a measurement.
{"formula": "MgNi2Al3", "space_group": "P4/mmm", "property": "electric field gradients and quadrupole couplings", "method": {"name": "r²SCAN", "program": "our DFT code", "known_error": "In our tests on 74 crystals, 83 quadrupole couplings of various elements lay typically 10% from the measured ones, and within 25% four times in five, though small ones can be far off."}, "notes": ["The gradients are for atoms at rest. Vzz is the tensor's principal value of largest size. A coupling is the size of eQVzz/h, for the isotope's tabulated quadrupole moment Q (Stone, IAEA, INDC(NDS)-0833, 2021). A site's number counts its element's sites in the structure's order.", "The gradient at Ni is less sure than the known error says. In our repeats of gradients over 0.3 × 10²¹ V/m² that passed our other checks, our DFT code's and VASP's sizes differed by over a quarter at 17 of 48 sites of Ni and 12 of 44 of Ir, against 4% of all others."], "caution": "Some of these results are doubtful; see the notes after them.", "values": {"sites": {"Mg": {"Vzz_1e21_V_per_m2": -0.07, "asymmetry": 0.0, "isotope": "25Mg", "quadrupole_coupling_size_MHz": 0.334, "highest_NQR_line_MHz": 0.1}, "Ni": {"Vzz_1e21_V_per_m2": 0.04}, "Al1": {"Vzz_1e21_V_per_m2": 0.51, "asymmetry": 0.0, "Vzz_axis": "along c", "isotope": "27Al", "quadrupole_coupling_size_MHz": 1.81, "highest_NQR_line_MHz": 0.542}, "Al2": {"Vzz_1e21_V_per_m2": -0.56, "asymmetry": 0.0, "Vzz_axis": "along c", "isotope": "27Al", "quadrupole_coupling_size_MHz": 1.99, "highest_NQR_line_MHz": 0.598}}}, "structure": {"cell": {"a": 2.847, "c": 10.354}, "sites": [["Mg", "1a", 0, 0, 0], ["Ni", "2g", 0, 0, 0.3614], ["Al", "1d", 0.5, 0.5, 0.5], ["Al", "2h", 0.5, 0.5, 0.2198]], "relaxed_in": "r²SCAN", "starting_structure": "a calculated one from the Alexandria database"}, "ground_state": {"method": "r²SCAN", "program": "our DFT code", "energy_above_hull_meV_per_atom": 105, "magnetic_order": "none"}, "notes_on_the_results": {"notes": ["By Löwdin's projections, Al1's p orbital along the axis of Vzz holds 0.79 electrons, and the two across it 0.83 each on average; Al2's p orbital along the axis of Vzz holds 1.04 electrons, and the two across it 0.82 each on average. These counts move charge from anions to cations, so they compare only between sites with like neighbours, and to about 0.03 electron. In our tests such counts followed large changes of a gradient, but not always those of about 10%.", "At Mg and Ni, a coarser mesh of k-points may change the gradient by up to a quarter, or by 0.04 × 10²¹ V/m² where it is small.", "At Ni the asymmetry comes out as 0.00, and 61Ni's coupling and highest NQR line as 0.149 and 0.075 MHz. Only Vzz is given as a value, and it shows only that the gradient is near zero, since in a metal so small a one may be mostly the k-mesh's noise."]}, "run_times": {"this_property": ["Our DFT code, r²SCAN single point with electric field gradients (6 atoms, 4,800 k-points): 11 s on 16 vCPUs (Intel Xeon).", "Our DFT code, r²SCAN single point with electric field gradients (6 atoms, 2,166 k-points): 25 s on 4 vCPUs (Intel Xeon).", "Our DFT code, r²SCAN single point (6 atoms, 1,014 k-points): 16 s on 4 vCPUs (Intel Xeon).", "Together these used 5.7 vCPU-minutes."]}}